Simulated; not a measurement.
{"formula": "HfMn5Al7", "space_group": "Imm2", "property": "magnetic ground state among collinear orders", "method": {"name": "r²SCAN", "program": "dft", "known_error": "On metals of V to Ni other than oxides and halides in our tests, it told rightly whether a magnet has a net moment or is an antiferromagnet in 82 of 96, made strong magnets' net moments 14% too large on average, and gave moments to 13 of 22 that have no magnetic order. Its competing phases and elements may have used any of our builds. Put on one zero, their energies agreed within 0.13 meV per atom in nine of ten, but about one magnetic run in fifty ended in another state."}, "notes": ["The moments are spins alone, and a site's is that within a sphere whose radius is about 0.4 of its atom's shortest bond.", "A label such as Mn1 counts that element's sites, in the structure's order.", "The values with spin–orbit coupling rest on a further run, with no atom moved and the spins started along c. All the others leave it out.", "Plain r²SCAN's moments in the antiferromagnetic metals that we tested were about right where the measured ones are large, but 1 to 2 μB too high where those are about 2 μB or less. Plain r²SCAN also gives moments, small or large, to many metals that have no magnetic order."], "caution": "Some of these results are doubtful; see the notes after them.", "values": {"magnetic_order": "antiferromagnetic", "kind_of_order_is_decided_in_this_method": true, "net_moment_μB_per_formula_unit": 0.0, "site_moments_μB": {"Hf": [0.12, -0.12], "Mn1": [2.42, -2.42], "Mn2": [2.68, -2.68], "Al1": [0.05, -0.05], "Al4": [0.04, -0.04], "Al5": [0.04, -0.04]}, "with_spin_orbit": {"sizes_of_spin_moments_μB": {"Mn": {"from": 2.41, "to": 2.69}}}, "without_it_on_the_same_k_points": {"sizes_of_spin_moments_μB": {"Mn": {"from": 2.42, "to": 2.69}}}, "list_of_orders": [{"order": "the ground state's order (spins opposed in none of the Mn1–Mn2 pairs at 2.49 Å, all of the Mn2–Mn2 pairs at 2.55 Å, none at 2.57 Å and 1/3 at 4.33 Å)", "energy_meV_per_magnetic_atom": -27}, {"order": "spins opposed in half of the Mn1–Mn2 pairs at 2.49 Å, none of the Mn2–Mn2 pairs at 2.55 Å, none at 2.57 Å and 1/3 at 4.33 Å", "energy_meV_per_magnetic_atom": -10.9}, {"order": "spins opposed in half of the Mn1–Mn2 pairs at 2.49 Å, none of the Mn2–Mn2 pairs at 2.55 Å, none at 2.57 Å and all at 4.33 Å", "energy_meV_per_magnetic_atom": -7.2}, {"order": "spins opposed in all of the Mn1–Mn2 pairs at 2.49 Å, none of the Mn2–Mn2 pairs at 2.55 Å, none at 2.57 Å and none at 4.33 Å", "energy_meV_per_magnetic_atom": -3.5}, {"order": "parallel spins", "energy_meV_per_magnetic_atom": 0}]}, "structure": {"cell": {"a": 5.069, "b": 8.659, "c": 8.686}, "sites": [["Hf", "2a", 0, 0, 0], ["Mn", "2b", 0, 0.5, 0.2747], ["Mn", "8e", 0.2422, 0.2509, 0.7576], ["Al", "2a", 0, 0, 0.3424], ["Al", "2a", 0, 0, 0.6654], ["Al", "2b", 0, 0.5, 0.7279], ["Al", "4d", 0, 0.2982, 0.4973], ["Al", "4d", 0, 0.3417, 0.0181]], "relaxed_in": "r²SCAN", "starting_structure": "a calculated one from the Alexandria database"}, "ground_state": {"method": "r²SCAN", "program": "dft", "energy_above_hull_meV_per_atom": 88}, "notes_on_the_results": {"notes": ["By their coarse meshes of k-points, the list's energies can be several meV off.", "Spins are opposed in all of the Mn2–Mn2 pairs at 2.46 Å and in none of the Mn1–Mn2 pairs at 2.54 Å. The spins form (101) layers 1.1 to 2.1 Å apart, three up and three down.", "This is the lowest state found from 20 collinear starts. The list's distances and energies, per Mn, are from rougher runs with fewer k-points, on the structure relaxed from parallel spins. With the two compared states relaxed and with the full k-points, this state lies 44 meV per Mn below parallel spins. The list leaves out further states, from −0.4 up.", "In its magnetic order, a distortion strains the crystal by up to 0.4% and shifts atoms by up to 0.02 Å, which is averaged out in the structure that is given."]}}